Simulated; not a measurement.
{"formula": "Ca2CuIrO6", "space_group": "C2/m", "property": "Bader charges", "method": {"name": "r²SCAN+U (U = 3 eV on Cu), with Bader's analysis of the density", "program": "our DFT code", "known_error": "In our tests on over 100 crystals, our DFT code's and VASP's mean charges of an element differed by 0.01 e in the median, and by about 0.3 e at most, in perchlorates, where our DFT code's match a calculation with all the electrons."}, "notes": ["A Bader charge is not an oxidation state: in a salt it's usually smaller, and in an alloy it also counts how the atoms share the space.", "Our own script averages the atoms' charges, and gives any maximum of the density on a bond between two like atoms of a non-metal or metalloid to those atoms.", "The values leave out spin–orbit coupling.", "The remaining notes are on the crystal's structure and ground state.", "With spin–orbit coupling a gap in r²SCAN+U is usually too narrow, so it needn't be nearer the real one than the gap without.", "The magnetic orders were compared without spin–orbit coupling, which is strong on Ir, and can change which is lowest.", "r²SCAN+U can choose the wrong magnetic order, or give one to a crystal that really has none.", "Where Cu is beyond divalent, the gap and the moments can be false: r²SCAN with a U gave both to LaCuO₃, whose films are paramagnetic metals (Wang et al., arXiv:2504.07369, 2025)."], "caution": "The crystal's structure or ground state is in some doubt; see the notes after the results.", "values": {"mean_charges_e": {"Ca": 1.62, "Cu": 1.26, "Ir": 2.25, "O": -1.12}, "mean_basin_volumes_Å3": {"Ca": 11.7, "Cu": 9.3, "Ir": 10.5, "O": 12.5}}, "structure": {"cell": {"a": 9.795, "b": 5.315, "c": 5.299, "beta": 121.13}, "sites": [["Ca", "4i", 0.2465, 0, 0.7196], ["Cu", "2a", 0, 0, 0], ["Ir", "2d", 0, 0.5, 0.5], ["O", "4i", 0.2847, 0, 0.1809], ["O", "8j", 0.0624, 0.2478, 0.3136]], "relaxed_in": "r²SCAN+U (U = 3 eV on Cu)", "starting_structure": "a calculated one from the Alexandria database"}, "ground_state": {"method": "r²SCAN+U", "program": "our DFT code", "energy_above_hull_meV_per_atom": 29, "magnetic_order": "antiferromagnetic"}, "notes_on_the_results": {"notes": ["The remaining notes are on the crystal's structure and ground state.", "The crystal lies 29 meV per atom above another structure of this formula, one from the Materials Project in space group P-1.", "In rougher runs, whose k-points may differ, another magnetic order lies only 2.9 meV per Cu or Ir atom above the one that is given, and has a gap in r²SCAN+U that is about 0.3 eV narrower.", "In its magnetic order, a distortion shifts atoms by up to 0.02 Å, which is averaged out in the structure that is given.", "The crystal has moments on Ir, which has no U, and in our tests on such compounds the gap in r²SCAN+U was typically a third of HSE06's."]}, "run_times": {"this_property": ["Our DFT code, r²SCAN+U single point with Bader charges (20 atoms, 192 k-points, spin-polarised): 3.3 min on 16 vCPUs (Intel Xeon)."]}}